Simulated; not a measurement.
{"formula": "Sr2Cr2OSe2F2", "space_group": "I4/mmm", "property": "magnetic ordering temperature, exchange couplings and magnons", "method": {"name": "r²SCAN fit to collinear orders' energies, with a classical Monte Carlo", "program": "The DFT code and UppASD 6.0.2", "known_error": "On insulators in our tests, it came within a quarter of the measured ordering temperature for 8 of 17, and was mostly too high."}, "notes": ["These values belong to the calculated collinear order, which may well not be the real one, and another order would have others.", "The couplings are from the energies of collinear orders, with the relaxed crystal held. 12 runs were made, in cells of up to 18 atoms. The k-meshes have 64 to 147 points.", "The Curie–Weiss temperature is much rougher than an ordering temperature, and can have the wrong sign where couplings compete.", "A coupling's neighbours are the number of such pairs that an atom of its first site has, on average.", "With the same couplings, quantum spins S would have mean-field and Curie–Weiss temperatures (S + 1)/S times as large as these classical ones.", "For Cr, Mn, Fe and Ni, r²SCAN's couplings are about 1.2 to 2.2 times too strong (judging by Alaei et al., arXiv:2504.15764). Classical spins order too low, which partly hides that in the temperature.", "The remaining notes are on the crystal's structure and ground state.", "r²SCAN can choose the wrong magnetic order, or give one to a crystal that really has none.", "r²SCAN puts the magnetic metals Cr, Fe and Co too low in energy beside many of their compounds, so this crystal's energy above the hull may be too high."], "caution": "Some of these results are doubtful; see the notes after them.", "structure": {"cell": {"a": 4.075, "c": 18.973}, "sites": [["Sr", "4e", 0, 0, 0.1755], ["Cr", "4c", 0, 0.5, 0], ["O", "2a", 0, 0, 0], ["Se", "4e", 0, 0, 0.4026], ["F", "4d", 0, 0.5, 0.25]], "relaxed_in": "r²SCAN", "starting_structure": "a guess, made by putting other elements into a known structure and scaling its cell"}, "values": {"neel_temperature_K": 322, "mean_field_temperature_K": 769, "curie_weiss_temperature_K": -772, "model_keeps_the_order": true, "magnon_bandwidth_meV": 122, "fastest_magnon_speed_km_per_s": 31, "mean_spins_with_what_they_induce_μB": {"Cr": 4.0}, "chief_couplings": [{"pair": "Cr–Cr", "distance_Å": 2.88, "neighbours": 4, "spins": "opposed", "J_meV": -49.8}, {"pair": "Cr–Cr", "distance_Å": 4.07, "neighbours": 2, "spins": "parallel", "J_meV": -11.3}, {"pair": "Cr–Cr", "distance_Å": 4.07, "neighbours": 2, "spins": "parallel", "J_meV": 11.1}]}, "ground_state": {"method": "r²SCAN", "program": "dft", "energy_above_hull_meV_per_atom": 56, "magnetic_order": "antiferromagnetic"}, "notes_on_the_results": {"notes": ["They are fitted to E = −Σ J e·e over pairs of unit vectors, so a positive J favours parallel spins. There are 5 couplings, out to 9.5 Å, which take in those of longer bonds. Of the couplings, 2 are too small to tell from none, and taken as none. The fit has no separate term for one bond within that reach, at 6.44 Å, so its coupling is either missing or taken in by others. The fit misses the energies by 1.8 meV per spin, where those energies span 200 meV per spin.", "All of one atom's couplings add up to: Cr +199 meV. In such a sum each counts as positive where it favours this order. In the model, parallel spins lie 199 meV per spin above this order, with the structure held.", "In the model this order is stable against every small turn, so no spiral, canting or other order lies lower.", "In one direction its order has next to no stiffness, since its layers or chains are hardly coupled or since couplings cancel, and a lone layer or chain of such spins never quite orders. So the Monte Carlo's figure is only an estimate: the temperature at which the order spreads across the finite sample that was simulated, or across one of its layers. Whether and where the real crystal orders would depend on its anisotropy and on quantum fluctuations, which are left out.", "The magnons are from linear spin-wave theory without anisotropy. The long waves' speed in the slowest direction couldn't be settled.", "The remaining notes are on the crystal's structure and ground state.", "Without a U, the gap in r²SCAN of a compound with moments on an open d shell can be several times too narrow."]}, "run_times": {"this_property": ["r²SCAN single point, 8 runs (spin-polarised): from 12 s (9 atoms, 147 k-points) to 23 s (18 atoms, 75 k-points) on 4 vCPUs (AMD EPYC), summing to 2.4 min.", "r²SCAN single point, 4 runs (18 atoms, 80 k-points, spin-polarised): 11 to 15 s each on 16 vCPUs (AMD EPYC), summing to 53 s.", "UppASD, classical Heisenberg Monte Carlo temperature scan with the model's ground state and spin waves (2 spins and 8 couplings per cell, supercells of some thousands of spins): 33 s on 16 vCPUs (AMD EPYC).", "Together these used 33 vCPU-minutes."]}}